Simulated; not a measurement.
{"formula": "Mg3Mo2O8(SeO3)", "space_group": "P-1", "property": "spin–orbit splittings at the band edges", "method": {"name": "r²SCAN with spin–orbit coupling", "program": "dft", "known_error": "In our tests on 11 semiconductors with no atom heavier than tellurium, r²SCAN's split-off energies were typically 5% under the measured ones (in Carrier and Wei, arXiv:cond-mat/0403409), while its gaps are usually too narrow, and its spin splittings have had only one test against measurement (Sakano et al., arXiv:1205.3005)."}, "notes": ["The bands, and so the gap, were made self-consistent with spin–orbit coupling, with no atom moved.", "The crystal has an inversion, which with time reversal keeps every level twofold, so no band's spins are split.", "Coordinates of k are in the reciprocal axes of the conventional cell.", "The remaining notes are on the crystal's structure and ground state.", "In a wide-gap oxide of Ti, V, Nb, Ta, Mo or W, the gap in r²SCAN is typically 0 to 15% below the measured edge of absorption, by our tests."], "values": {"r²SCAN_gap_without_the_coupling_eV": 3.09, "r²SCAN_gap_with_the_coupling_eV": 3.08, "valence_top_at": "near k = (0, 0.42, 0.17)", "conduction_bottom_at": "near k = (0.36, −0.1, 0.43)", "valence_spin_splitting_meV": 0, "valence_spin_splitting_coefficient_α_eV_Å": 0, "conduction_spin_splitting_meV": 0, "conduction_spin_splitting_coefficient_α_eV_Å": 0}, "structure": {"cell": {"a": 6.533, "b": 6.549, "c": 10.007, "alpha": 74.41, "beta": 87.04, "gamma": 85.1}, "sites": [["Mg", "2i", 0.0323, 0.2985, 0.1258], ["Mg", "2i", 0.2326, 0.689, 0.6095], ["Mg", "2i", 0.3397, 0.3184, 0.8709], ["Mo", "2i", 0.1081, 0.7058, 0.2354], ["Mo", "2i", 0.2122, 0.2844, 0.4999], ["Se", "2i", 0.4716, 0.8538, 0.8151], ["O", "2i", 0.0152, 0.3669, 0.9088], ["O", "2i", 0.0637, 0.9787, 0.1934], ["O", "2i", 0.0832, 0.3404, 0.3273], ["O", "2i", 0.124, 0.6501, 0.4346], ["O", "2i", 0.2027, 0.0114, 0.557], ["O", "2i", 0.218, 0.354, 0.6723], ["O", "2i", 0.2895, 0.668, 0.8136], ["O", "2i", 0.3399, 0.9962, 0.9086], ["O", "2i", 0.3507, 0.3008, 0.0747], ["O", "2i", 0.3662, 0.6648, 0.1979], ["O", "2i", 0.4654, 0.32, 0.4456]], "relaxed_in": "r²SCAN", "starting_structure": "a guess, made by putting other elements into another crystal's structure, and relaxing or resizing it with learned potentials"}, "ground_state": {"method": "r²SCAN", "program": "dft", "energy_above_hull_meV_per_atom": 5, "magnetic_order": "none"}, "notes_on_the_results": {"notes": ["Without the coupling, neither edge is a threefold level that lies clear of the other bands, so no split-off energy is given."]}, "run_times": {"this_property": ["r²SCAN+SOC single point with band energies (34 atoms, 24 k-points, with a search for the band edges over many further k-points): 34 s on 16 vCPUs (AMD EPYC)."]}}